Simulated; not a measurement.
{"formula": "LaY2Ge4", "space_group": "Immm", "property": "Bader charges", "method": {"name": "r²SCAN, with Bader's analysis of the density", "program": "our DFT code", "known_error": "In our tests on over 100 crystals, our DFT code's and VASP's mean charges of an element differed by 0.01 e in the median, and by about 0.3 e at most, in perchlorates, where our DFT code's match a calculation with all the electrons."}, "notes": ["Sites are numbered by element in the order of the structure's list, and are given only where an element's atoms differ by 0.05 e or more.", "A Bader charge is not an oxidation state: in a salt it's usually smaller, and in an alloy it also counts how the atoms share the space.", "Our own script averages the atoms' charges, and gives any maximum of the density on a bond between two like atoms of a non-metal or metalloid to those atoms.", "Electrons between the atoms, as in an electride, count as an atom's unless the density has a maximum there."], "structure": {"cell": {"a": 4.049, "b": 4.374, "c": 18.307}, "sites": [["La", "2a", 0, 0, 0], ["Y", "4j", 0.5, 0, 0.1818], ["Ge", "4i", 0, 0, 0.4313], ["Ge", "4j", 0.5, 0, 0.3413]], "relaxed_in": "r²SCAN", "starting_structure": "a calculated one from the Alexandria database"}, "values": {"mean_charges_e": {"La": 1.4, "Y": 1.56, "Ge": -1.13}, "charges_of_unlike_sites_e": {"Ge1": -0.93, "Ge2": -1.33}, "mean_basin_volumes_Å3": {"La": 23.2, "Y": 17.0, "Ge": 26.2}}, "ground_state": {"method": "r²SCAN", "program": "our DFT code", "energy_above_hull_meV_per_atom": 23, "magnetic_order": "none"}, "run_times": {"this_property": ["Our DFT code, r²SCAN single point with Bader charges (7 atoms, 576 k-points): 22 s on 4 vCPUs (AMD EPYC)."]}}